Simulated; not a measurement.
{"formula": "SrNiSiN", "space_group": "P4/nmm", "property": "relaxed structure and formation energy", "method": {"name": "r²SCAN", "program": "dft", "known_error": "On compounds other than oxides and halides in our tests, it missed measured formation enthalpies by 0.06 eV per atom and volumes by 1.6% on average. Its competing phases and elements may have used any of our builds. Put on one zero, their energies agreed within 0.13 meV per atom in nine of ten, but about one magnetic run in fifty ended in another state."}, "notes": ["A learned potential took the relaxation's first steps, and DFT finished it. No distortion of lower symmetry was looked for, except any that an order of spins or orbitals brings, so the crystal may be unstable against one.", "The hull is built from a list of measured and predicted phases of these elements, in the same method. Most of those were relaxed by a learned potential and then loosely by DFT, which in a few left the potential's cell as it was.", "In our tests the cohesive energies of 22 transition metals missed by 0.4 eV per atom on average, and a compound carries its elements' errors in proportion.", "The states at the Fermi level are averaged over about 0.1 eV.", "Our list of phases has no other structure of this formula, so none was compared."], "structure": {"origin_choice": 2, "cell": {"a": 3.77, "c": 8.712}, "sites": [["Sr", "2c", 0.25, 0.25, 0.3529], ["Ni", "2a", 0.75, 0.25, 0], ["Si", "2c", 0.25, 0.25, 0.847], ["N", "2c", 0.25, 0.25, 0.6532]], "relaxed_in": "r²SCAN", "before_relaxation": {"source": "a calculated one from the Alexandria database", "space_group": "P4/nmm", "origin_choice": 2, "cell": {"a": 3.804, "c": 8.727}, "sites": [["Sr", "2c", 0.25, 0.25, 0.3522], ["Ni", "2a", 0.75, 0.25, 0], ["Si", "2c", 0.25, 0.25, 0.8467], ["N", "2c", 0.25, 0.25, 0.6519]]}}, "values": {"formation_energy_eV_per_atom": -0.907, "energy_above_hull_meV_per_atom": 42, "cohesive_energy_eV_per_atom": 4.88, "band_gap_eV": 0.0, "states_at_fermi_level_per_eV_per_atom": 0.34, "unenhanced_sommerfeld_coefficient_mJ_per_K2_per_mol_of_atoms": 0.8, "density_g_per_cm3": 5.05, "volume_Å3_per_atom": 15.48, "magnetic_order": "none", "dimensions_of_bonding": 3, "is_polar": false, "nearest_neighbours_Å": {"Si–N": 1.69, "Ni–Si": 2.31, "Sr–N": 2.62}, "neighbours": {"Sr": "5 N (1 at 2.62 and 4 at 2.67 Å) and 4 Si at 3.18 Å [SrN₅ square pyramid]", "Ni": "4 Si at 2.31 Å and 4 Ni at 2.67 Å", "Si": "1 N at 1.69 Å, 4 Ni at 2.31 Å and 4 Sr at 3.18 Å", "N": "1 Si at 1.69 Å and 5 Sr (1 at 2.62 and 4 at 2.67 Å) [NSiSr₅ octahedron]"}, "shortest_distances_of_other_pairs_Å": {"Sr–Ni": 3.61, "Sr–Sr": 3.7, "Si–Si": 3.77}, "lowest_mixture_of_other_formulas": [{"formula": "SrSiN2", "space_group": "P2_1/c", "share_of_atoms": 0.5, "formation_energy_eV_per_atom": -1.391, "structure_is_from": "the Materials Project"}, {"formula": "SrNi2Si", "space_group": "Pmmn", "share_of_atoms": 0.5, "formation_energy_eV_per_atom": -0.507, "structure_is_from": "OQMD"}], "energy_above_that_mixture_meV_per_atom": 42}, "notes_on_the_results": {"notes": ["Through its 5 N, Sr shares edges with 8 Sr, and corners with 4 Sr (Sr–N–Sr 178°). That count leaves out Ni and Si.", "The formation energy is relative to fcc Sr (ferromagnetic in r²SCAN, unlike the real metal; the moments lower that metal by about 8 meV per Sr atom), ferromagnetic fcc Ni, diamond Si and N₂ molecules.", "No lower state came from starting with parallel or opposed spins."]}, "run_times": {"relaxation_and_ground_state": ["The learned potential PET-OMat, first guess at the structure, which DFT may not use (8 atoms): 10 s on 4 vCPUs (AMD EPYC).", "r²SCAN single point, 8 runs: from 7 s (8 atoms, 256 k-points, light settings) to 15 s (16 atoms, 128 k-points, spin-polarised, light settings) on 4 vCPUs (AMD EPYC), summing to 91 s.", "r²SCAN single point, 2 runs (16 atoms, 128 k-points, spin-polarised, light settings): 7 to 10 s each on 16 vCPUs (AMD EPYC).", "r²SCAN relaxation (8 atoms, 294 k-points, 8 steps): 14 s on 4 vCPUs (AMD EPYC).", "r²SCAN relaxation (8 atoms, 726 k-points, 4 steps): 9 s on 16 vCPUs (AMD EPYC).", "r²SCAN single point with band energies (8 atoms, 384 k-points, bands at 178 k-points): 18 s on 4 vCPUs (AMD EPYC).", "Together these used 16 vCPU-minutes."]}}